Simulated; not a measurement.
{"formula": "C4H6NiS6", "space_group": "P2_1/c", "property": "Bader charges", "method": {"name": "r²SCAN+rVV10, with Bader's analysis of the density", "program": "our DFT code", "known_error": "In our tests on over 100 crystals, our DFT code's and VASP's mean charges of an element differed by 0.01 e in the median, and by about 0.3 e at most, in perchlorates, where our DFT code's match a calculation with all the electrons."}, "notes": ["Sites are numbered by element in the order of the structure's list, and are given only where an element's atoms differ by 0.05 e or more.", "A Bader charge is not an oxidation state: in a salt it's usually smaller, and in an alloy it also counts how the atoms share the space.", "Our own script averages the atoms' charges, and gives any maximum of the density on a bond between two like atoms of a non-metal or metalloid to those atoms."], "caution": "The crystal's structure or ground state is in some doubt; see the notes after the results.", "structure": {"cell": {"a": 5.228, "b": 6.013, "c": 16.418, "beta": 108.28}, "sites": [["Ni", "2a", 0, 0, 0], ["C", "4e", 0.301, 0.207, 0.8792], ["C", "4e", 0.476, 0.1405, 0.3481], ["H", "4e", 0.3152, 0.6564, 0.1103], ["H", "4e", 0.4139, -0.0318, 0.3518], ["H", "4e", 0.4669, 0.1785, 0.2823], ["S", "4e", 0.0432, 0.1794, 0.117], ["S", "4e", 0.1632, 0.5087, 0.3162], ["S", "4e", 0.2533, 0.2472, 0.4741]], "relaxed_in": "r²SCAN+rVV10", "starting_structure": "a measured one from the Crystallography Open Database"}, "values": {"mean_charges_e": {"Ni": 0.56, "C": -0.3, "H": 0.07, "S": 0.04}, "charges_of_unlike_sites_e": {"C1": -0.57, "C2": -0.02, "S1": -0.29, "S2": 0.27, "S3": 0.13}, "mean_basin_volumes_Å3": {"Ni": 13.5, "C": 10.5, "H": 6.3, "S": 25.3}}, "ground_state": {"method": "r²SCAN+rVV10", "program": "our DFT code", "energy_above_hull_meV_per_atom": 114, "magnetic_order": "none"}, "notes_on_the_results": {"notes": ["The remaining notes are on the crystal's structure and ground state.", "Its volume ends 6% smaller than in the measured structure from which it began. The calculation leaves out thermal and zero-point expansion.", "In our tests on crystals of molecules, so narrow a gap in r²SCAN+rVV10 was typically 40 to 50% narrower than HSE06's."]}, "run_times": {"this_property": ["Our DFT code, r²SCAN+rVV10 single point with Bader charges (34 atoms, 72 k-points): 23 s on 16 vCPUs (AMD EPYC)."]}}